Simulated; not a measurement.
{"material": "amorphous Si₀.₇Ba₀.₃O₁.₀₃N₀.₄₄ on monolayer MoSe₂", "family": "amorphous insulators on monolayer channels", "design": {"channel": "MoSe2", "host": "Si", "guest": "Ba", "share": 0.3, "nitrogen": 0.3}, "what": "one cell of amorphous Si₀.₇Ba₀.₃O₁.₀₃N₀.₄₄", "formula": "Ba14N20O48Si32", "method": "Quenched from the melt with the learned potential PET-MAD, which also gave the vibrations, and relaxed with its cell in r²SCAN (our DFT code). The gap with vibrations is from one snapshot, so its difference from the gap at rest is noisy. A gap is at Γ. It passes over one filled level for every 20 anions, and up to as many empty ones that are spread over fewer than ten atoms. The optical permittivity is from r²SCAN in VASP.", "check_against_measurements": {"summary": "This method failed its check, against 20 barriers for holes by photoemission on MoS₂ and WS₂ of one or more layers. A change of insulator was 1.31 eV off (root mean square), where 0.5 was allowed and predicting no change gives 1.28. The values were 1.0 eV off, and the worst, one each of TiO₂ and ZnO, 2.5 eV. Three changes of channel on silica were 0.95 eV off, against 0.57. Six conduction edges by internal photoemission were from 0.4 eV too low to 1.4 eV too high. These figures are from before hydrogen was tethered to the anions in the melt. The channel's gap, which the barrier for electrons subtracts, is unchecked, as are the density, the permittivity and the bonds.", "properties": {}}, "caveats": ["By our own rule, a cell is partly crystallised if its cations' strongest Bragg peak is over half a perfect crystal's. Glassy ones have 0.15 to 0.4 of it, and some lie between.", "The hybrid's gaps of these glasses can miss those of real films by about 2 eV either way. Silica's is 9.9 eV against a measured 8.9 (Afanas'ev and Stesmans, 2000)."], "quench_ps": 13.8, "partly_crystallised": false, "density_g_cm3": 3.572, "optical_permittivity_zz": 2.906, "gap_ev": {"r2scan": 3.421, "hse06": 4.306, "dielectric_dependent_pbe0": 5.83, "dielectric_dependent_pbe0_with_vibrations": 5.729}, "cations": {"Ba": {"anions_around": 5.857, "median_bond_angstrom": 2.81}, "Si": {"anions_around": 3.938, "median_bond_angstrom": 1.661}}, "largest_force_left_ev_angstrom": 0.039, "structure_from_learned_potential": {"lattice_angstrom": [[12.187, 0.0, 0.0], [0.0, 12.187, 0.0], [0.0, 0.0, 12.187]], "sites_fractional": [["O", 0.7812, 0.5313, 0.4702], ["O", 0.1908, 0.064, 0.3336], ["O", 0.7975, 0.1101, 0.4793], ["N", 0.4004, 0.9846, 0.6459], ["Si", 0.3317, 0.0758, 0.7316], ["Si", 0.8429, 0.0796, 0.3541], ["Ba", 0.9035, 0.3298, 0.3855], ["Si", 0.7815, 0.6114, 0.0591], ["N", 0.6406, 0.264, 0.4482], ["Si", 0.2938, 0.8848, 0.6717], ["N", 0.3589, 0.0803, 0.8681], ["Si", 0.8291, 0.8755, 0.6532], ["Si", 0.6566, 0.527, 0.5295], ["N", 0.6421, 0.4224, 0.6213], ["O", 0.9369, 0.2446, 0.8386], ["Si", 0.7143, 0.0882, 0.7506], ["Ba", 0.5186, 0.5247, 0.8572], ["O", 0.0834, 0.5397, 0.5621], ["O", 0.216, 0.4071, 0.1321], ["Ba", 0.2826, 0.6059, 0.313], ["O", 0.3958, 0.329, 0.2294], ["Ba", 0.023, 0.0651, 0.7172], ["O", 0.5669, 0.8589, 0.6079], ["Si", 0.542, 0.9871, 0.6415], ["O", 0.0607, 0.6348, 0.2536], ["O", 0.2821, 0.9481, 0.1832], ["Si", 0.4158, 0.1919, 0.214], ["Si", 0.053, 0.1189, 0.0369], ["O", 0.713, 0.6865, 0.1544], ["O", 0.1141, 0.0746, 0.5282], ["O", 0.5586, 0.7027, 0.763], ["N", 0.4052, 0.5324, 0.1438], ["O", 0.8065, 0.9995, 0.7021], ["Si", 0.1338, 0.452, 0.6431], ["O", 0.4457, 0.3122, 0.5612], ["N", 0.2604, 0.8786, 0.9611], ["N", 0.7211, 0.4889, 0.0387], ["O", 0.3904, 0.3522, 0.0104], ["O", 0.0965, 0.0435, 0.144], ["Si", 0.7725, 0.8565, 0.3967], ["Si", 0.3559, 0.3245, 0.6632], ["Si", 0.7206, 0.3409, 0.7079], ["O", 0.1075, 0.3091, 0.2996], ["Si", 0.2138, 0.0625, 0.2031], ["O", 0.6539, 0.6225, 0.3375], ["O", 0.5605, 0.4693, 0.4467], ["O", 0.4541, 0.7176, 0.3894], ["O", 0.6314, 0.879, 0.056], ["Si", 0.6816, 0.161, 0.527], ["O", 0.8144, 0.8794, 0.5211], ["Si", 0.3523, 0.4075, 0.1226], ["Si", 0.8594, 0.1858, 0.9362], ["Si", 0.7864, 0.6115, 0.3596], ["O", 0.8004, 0.2841, 0.0066], ["N", 0.3384, 0.6503, 0.9384], ["O", 0.4139, 0.1315, 0.3301], ["O", 0.9514, 0.8444, 0.6874], ["Si", 0.9704, 0.5647, 0.1872], ["Ba", 0.2165, 0.3062, 0.9019], ["O", 0.7317, 0.7003, 0.9617], ["Si", 0.0816, 0.026, 0.4116], ["Si", 0.3944, 0.6483, 0.0651], ["O", 0.2915, 0.1592, 0.158], ["Ba", 0.7084, 0.0644, 0.1275], ["O", 0.254, 0.8359, 0.558], ["N", 0.2188, 0.9818, 0.7467], ["O", 0.5251, 0.6916, 0.0394], ["Si", 0.2899, 0.8537, 0.092], ["O", 0.5901, 0.0584, 0.5372], ["N", 0.9169, 0.632, 0.0791], ["N", 0.3323, 0.7432, 0.1501], ["Si", 0.9407, 0.3724, 0.7861], ["Ba", 0.2569, 0.2417, 0.4381], ["O", 0.4083, 0.353, 0.7787], ["O", 0.6409, 0.8277, 0.3932], ["Ba", 0.4985, 0.8714, 0.8829], ["O", 0.8059, 0.1781, 0.275], ["N", 0.6844, 0.3664, 0.8383], ["O", 0.0045, 0.4363, 0.1634], ["O", 0.3082, 0.1936, 0.6713], ["Si", 0.1027, 0.3451, 0.1738], ["Ba", 0.4025, 0.9306, 0.4076], ["Si", 0.7676, 0.4017, 0.9435], ["Ba", 0.9454, 0.6709, 0.85], ["Ba", 0.0626, 0.7483, 0.5314], ["Ba", 0.5234, 0.2154, 0.9168], ["N", 0.5928, 0.0278, 0.7616], ["N", 0.6197, 0.6605, 0.5463], ["N", 0.2529, 0.3985, 0.6115], ["Si", 0.5659, 0.352, 0.5182], ["Ba", 0.9797, 0.8387, 0.1979], ["O", 0.0643, 0.8984, 0.3846], ["N", 0.7089, 0.202, 0.6643], ["Si", 0.5802, 0.7084, 0.4159], ["N", 0.8093, 0.9529, 0.3079], ["N", 0.9204, 0.0948, 0.015], ["O", 0.1357, 0.7186, 0.8443], ["O", 0.7552, 0.1246, 0.8732], ["N", 0.1363, 0.0919, 0.9306], ["Ba", 0.6042, 0.4227, 0.2201], ["Si", 0.6443, 0.7503, 0.0579], ["O", 0.8867, 0.4476, 0.8855], ["O", 0.8598, 0.538, 0.2769], ["O", 0.9763, 0.0972, 0.3669], ["Si", 0.2592, 0.7423, 0.8756], ["O", 0.8525, 0.3728, 0.6838], ["O", 0.5203, 0.1759, 0.1363], ["Si", 0.6204, 0.7462, 0.6587], ["Si", 0.2376, 0.0092, 0.8913], ["O", 0.0795, 0.249, 0.0814], ["O", 0.8373, 0.7346, 0.3718], ["O", 0.7461, 0.781, 0.6986], ["O", 0.3252, 0.7909, 0.7636], ["N", 0.0665, 0.41, 0.7532]]}, "structure_after_r2scan": {"lattice_angstrom": [[12.223, -0.298, 0.126], [-0.298, 11.951, 0.005], [0.126, 0.005, 12.323]], "sites_fractional": [["O", 0.7804, 0.5399, 0.4708], ["O", 0.1892, 0.0635, 0.33], ["O", 0.7988, 0.1129, 0.4849], ["N", 0.3934, 0.9841, 0.647], ["Si", 0.3236, 0.0726, 0.7328], ["Si", 0.8557, 0.0897, 0.3643], ["Ba", 0.9226, 0.3517, 0.3965], ["Si", 0.7897, 0.6171, 0.0604], ["N", 0.641, 0.2578, 0.4475], ["Si", 0.2877, 0.8763, 0.676], ["N", 0.3507, 0.0815, 0.8674], ["Si", 0.828, 0.8773, 0.6545], ["Si", 0.6547, 0.5269, 0.5296], ["N", 0.644, 0.4189, 0.6191], ["O", 0.9318, 0.2414, 0.8325], ["Si", 0.7119, 0.0858, 0.75], ["Ba", 0.5191, 0.5195, 0.8626], ["O", 0.0795, 0.5121, 0.5396], ["O", 0.217, 0.4117, 0.1193], ["Ba", 0.2798, 0.6155, 0.3102], ["O", 0.3884, 0.3233, 0.2177], ["Ba", 0.0296, 0.0691, 0.7125], ["O", 0.5507, 0.8517, 0.6092], ["Si", 0.5343, 0.9822, 0.6441], ["O", 0.0612, 0.6417, 0.2583], ["O", 0.2237, 0.9231, 0.1793], ["Si", 0.413, 0.1852, 0.2023], ["Si", 0.0432, 0.1208, 0.0367], ["O", 0.717, 0.6869, 0.1554], ["O", 0.1374, 0.0678, 0.5312], ["O", 0.5525, 0.6999, 0.7679], ["N", 0.4085, 0.5373, 0.147], ["O", 0.8084, 0.0027, 0.7042], ["Si", 0.1367, 0.4403, 0.6291], ["O", 0.4462, 0.3, 0.562], ["N", 0.2551, 0.8705, 0.9599], ["N", 0.7276, 0.4925, 0.0334], ["O", 0.3946, 0.3596, 0.0042], ["O", 0.0753, 0.059, 0.1528], ["Si", 0.7781, 0.864, 0.4013], ["Si", 0.3535, 0.3216, 0.6592], ["Si", 0.722, 0.3426, 0.7057], ["O", 0.1158, 0.3106, 0.2898], ["Si", 0.1973, 0.0547, 0.1999], ["O", 0.6532, 0.6268, 0.3408], ["O", 0.5618, 0.463, 0.4473], ["O", 0.4555, 0.7189, 0.3923], ["O", 0.6431, 0.8875, 0.0629], ["Si", 0.6823, 0.1591, 0.5288], ["O", 0.8218, 0.8828, 0.5236], ["Si", 0.3527, 0.4105, 0.1167], ["Si", 0.8533, 0.1837, 0.9325], ["Si", 0.7851, 0.6171, 0.3589], ["O", 0.7988, 0.2853, 0.0014], ["N", 0.3465, 0.6553, 0.9456], ["O", 0.4147, 0.1284, 0.3192], ["O", 0.9475, 0.8435, 0.6893], ["Si", 0.9719, 0.5701, 0.1891], ["Ba", 0.2187, 0.3054, 0.8978], ["O", 0.7487, 0.7135, 0.9672], ["Si", 0.088, 0.0241, 0.4197], ["Si", 0.4058, 0.655, 0.0679], ["O", 0.2938, 0.1353, 0.1469], ["Ba", 0.7145, 0.0795, 0.1459], ["O", 0.2464, 0.8221, 0.5655], ["N", 0.2121, 0.9711, 0.7517], ["O", 0.5386, 0.6916, 0.0362], ["Si", 0.2806, 0.8461, 0.0901], ["O", 0.5884, 0.0522, 0.5394], ["N", 0.9244, 0.6385, 0.082], ["N", 0.3545, 0.7578, 0.1501], ["Si", 0.9428, 0.371, 0.7797], ["Ba", 0.2645, 0.247, 0.4255], ["O", 0.4045, 0.3548, 0.7728], ["O", 0.646, 0.8332, 0.401], ["Ba", 0.4978, 0.8687, 0.894], ["O", 0.8327, 0.1921, 0.2854], ["N", 0.6887, 0.3709, 0.8352], ["O", 0.006, 0.4405, 0.1684], ["O", 0.295, 0.1913, 0.6756], ["Si", 0.1023, 0.3493, 0.1672], ["Ba", 0.4016, 0.9336, 0.4164], ["Si", 0.7725, 0.4047, 0.9386], ["Ba", 0.9463, 0.6794, 0.8525], ["Ba", 0.0526, 0.7381, 0.5294], ["Ba", 0.5238, 0.2123, 0.9122], ["N", 0.5895, 0.0197, 0.7612], ["N", 0.6134, 0.6588, 0.5485], ["N", 0.2593, 0.3977, 0.6005], ["Si", 0.5676, 0.3439, 0.5179], ["Ba", 0.9752, 0.8458, 0.202], ["O", 0.0599, 0.895, 0.393], ["N", 0.7061, 0.2015, 0.6652], ["Si", 0.58, 0.7112, 0.421], ["N", 0.8172, 0.963, 0.3129], ["N", 0.9108, 0.0949, 0.0128], ["O", 0.1413, 0.6966, 0.8482], ["O", 0.7463, 0.1225, 0.8731], ["N", 0.1291, 0.0815, 0.937], ["Ba", 0.6011, 0.4385, 0.2173], ["Si", 0.6567, 0.7572, 0.06], ["O", 0.895, 0.4495, 0.8792], ["O", 0.8569, 0.5428, 0.2766], ["O", 0.9864, 0.1031, 0.3935], ["Si", 0.2624, 0.7351, 0.8788], ["O", 0.8554, 0.3768, 0.6803], ["O", 0.5188, 0.176, 0.1249], ["Si", 0.6104, 0.7446, 0.6605], ["Si", 0.2298, 0.0023, 0.8939], ["O", 0.0741, 0.2563, 0.0715], ["O", 0.8396, 0.7428, 0.3702], ["O", 0.7363, 0.7842, 0.6961], ["O", 0.3273, 0.7863, 0.7664], ["N", 0.0722, 0.3985, 0.7424]]}, "run_times": ["r²SCAN and HSE06 on the channel in our DFT code, 2 runs (3 to 12 atoms): 10 to 58 s each on 16 vCPUs (AMD EPYC).", "melt, quench and vibrations of the glass with PET-MAD, 6 runs (114 atoms): 2,363 to 2,524 s each on 4 vCPUs (AMD EPYC).", "r²SCAN relaxation of the glass in our DFT code, 6 runs (114 atoms): 222 to 1,171 s each on 16 vCPUs (AMD EPYC, Intel Xeon).", "levels of the glass in our DFT code, once with HSE06 and twice with dielectric-dependent PBE0, 6 runs (114 atoms): 201 to 452 s each on 16 vCPUs (AMD EPYC).", "melt and quench of the film with PET-MAD, 16 runs (143 atoms): 2,017 to 3,082 s each on 4 vCPUs (AMD EPYC).", "relaxation of the sheet on the film with PET-MAD and D3, 16 runs (179 atoms): 481 to 896 s each on 4 vCPUs (AMD EPYC).", "r²SCAN+rVV10 relaxation of the stack in our DFT code, 16 runs (179 atoms): 82 to 290 s each on 16 vCPUs (AMD EPYC, Intel Xeon)."]}